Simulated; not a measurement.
{"formula": "NiVTe4", "space_group": "C2/m", "property": "magnetic ground state among collinear orders", "method": {"name": "r²SCAN+rVV10", "program": "dft", "known_error": "On metals of V to Ni other than oxides and halides in our tests, it told rightly whether a magnet has a net moment or is an antiferromagnet in 82 of 96, made strong magnets' net moments 14% too large on average, and gave moments to 13 of 22 that have no magnetic order. Its competing phases and elements may have used any of our builds. Put on one zero, their energies agreed within 0.13 meV per atom in nine of ten, but about one magnetic run in fifty ended in another state."}, "notes": ["The moments are spins alone, and a site's is that within a sphere whose radius is about 0.4 of its atom's shortest bond.", "A label such as Te1 counts that element's sites, in the structure's order.", "The values with spin–orbit coupling rest on a further run, with no atom moved and the spins started along c. All the others leave it out.", "Plain r²SCAN's moments in the antiferromagnetic metals that we tested were about right where the measured ones are large, but 1 to 2 μB too high where those are about 2 μB or less. Plain r²SCAN also gives moments, small or large, to many metals that have no magnetic order."], "caution": "Some of these results are doubtful; see the notes after them.", "values": {"magnetic_order": "antiferromagnetic", "kind_of_order_is_decided_in_this_method": true, "net_moment_μB_per_formula_unit": 0.0, "site_moments_μB": {"V": [1.75, -1.75], "Te1": [0.11, -0.11]}, "with_spin_orbit": {"sizes_of_spin_moments_μB": {"V": 1.77}}, "without_it_on_the_same_k_points": {"sizes_of_spin_moments_μB": {"V": 1.75}}, "list_of_orders": [{"order": "the ground state's order (spins opposed in none of the V–V pairs at 3.73 Å, all at 6.77 Å and all at 6.97 Å)", "energy_meV_per_magnetic_atom": -15.7}, {"order": "spins opposed in none of the V–V pairs at 3.73 Å, all at 6.77 Å and none at 6.97 Å", "energy_meV_per_magnetic_atom": -14.0}, {"order": "spins opposed in none of the V–V pairs at 3.73 Å, none at 6.77 Å and all at 6.97 Å", "energy_meV_per_magnetic_atom": -8.4}, {"order": "spins opposed in none of the V–V pairs at 3.73 Å, all at 6.77 Å and half at 6.97 Å", "energy_meV_per_magnetic_atom": -6.5}, {"order": "parallel spins", "energy_meV_per_magnetic_atom": 0}, {"order": "spins opposed in all of the V–V pairs at 3.73 Å, none at 6.77 Å and half at 6.97 Å", "energy_meV_per_magnetic_atom": 14.1}]}, "structure": {"cell": {"a": 13.456, "b": 3.717, "c": 6.79, "beta": 117.93}, "sites": [["Ni", "2a", 0, 0, 0], ["V", "2d", 0, 0.5, 0.5], ["Te", "4i", 0.1263, 0, 0.8005], ["Te", "4i", 0.3815, 0, 0.7316]], "relaxed_in": "r²SCAN+rVV10", "starting_structure": "a calculated one from the Alexandria database"}, "ground_state": {"method": "r²SCAN+rVV10", "program": "dft", "energy_above_hull_meV_per_atom": 96}, "notes_on_the_results": {"notes": ["By their coarse meshes of k-points, the list's energies can be several meV off.", "Spins are parallel out to 3.72 Å, and opposed in all of the V–V pairs at 6.79 Å and in all at 6.98 Å.", "This is the lowest state found from ten collinear starts. The list's distances and energies, per V, are from rougher runs with fewer k-points, on the structure relaxed from parallel spins. With the two compared states relaxed and with the full k-points, this state lies 18.4 meV per V below parallel spins. The list leaves out further states, from +14.1 up."]}}